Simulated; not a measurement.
{"formula": "Ca4Se3S", "space_group": "P4/mmm", "property": "phonon spectrum", "method": {"name": "harmonic phonons by finite displacements in r²SCAN+rVV10", "program": "The DFT code for the forces and phonopy 4.13 for the interpolation, with our own scripts for the force constants and sums", "known_error": "In our tests of r²SCAN on insulators without moments, the highest optical frequency at Γ, without any longitudinal shift, was typically 1.3% from the measured one (91 crystals) and the entropy at 298 K 1.2% (62), with nine in ten within about 6 and 4%, but one soft polar mode was 30% too low."}, "notes": ["The force constants are from frozen waves at 8 distinct wavevectors, on a superlattice that is at least 11 Å across.", "The LO–TO splitting is from Born charges and ε∞ found by perturbation theory with r²SCAN.", "The optical frequencies at Γ are without the shift of the longitudinal modes.", "The sums over the modes are given whether or not the crystal survives to each temperature, and leave out anharmonicity and thermal expansion.", "An instability between the calculated wavevectors could be missed, as could a weak one to a uniform strain.", "The Debye temperature is that of a Debye spectrum with the same mean frequency, and can lie far from the usual one, which rests on the sound waves.", "The dispersion's lines are in the reciprocal axes of the conventional cell, and run from Γ up to the wave that doubles the primitive cell. A point with * is interpolated, which is least sure for the lowest branches, and can make a real mode imaginary. At ζ = 0 the longitudinal modes have their shift for that direction.", "The remaining notes are on the crystal's structure and ground state.", "The gap in r²SCAN+rVV10 is typically 20 to 30% too narrow, by our tests."], "values": {"has_imaginary_modes": false, "highest_frequency_cm-1": 313, "optical_frequencies_at_gamma_cm-1": [67, 67, 72, 72, 99, 99, 132, 141, 159, 191, 191, 194, 199, 199, 203, 203, 203, 203, 215, 220, 269], "highest_longitudinal_frequency_at_gamma_cm-1": 313, "frequencies_at_zone_boundary_cm-1": {"Z": [39, 39, 41, 41, 80, 81, 81, 84, 98, 98, 149, 180, 191, 191, 194, 199, 199, 202, 202, 203, 203, 216, 252, 311], "M": [88, 91, 91, 95, 114, 114, 121, 121, 145, 154, 154, 158, 179, 191, 206, 206, 208, 208, 212, 212, 215, 215, 217, 227], "X": [98, 104, 126, 130, 131, 133, 135, 141, 146, 156, 161, 163, 166, 170, 170, 172, 179, 212, 212, 229, 231, 256, 260, 272], "A": [98, 98, 105, 105, 109, 115, 117, 125, 125, 143, 154, 154, 181, 196, 206, 206, 207, 207, 213, 213, 215, 215, 219, 231], "R": [107, 114, 116, 127, 130, 131, 135, 136, 155, 159, 160, 161, 163, 166, 170, 179, 184, 198, 214, 224, 241, 256, 264, 268]}, "dispersion_cm-1": {"(ζ, 0, 0)": {"ζ = 0": [0, 0, 0, 67, 67, 72, 72, 99, 100, 132, 141, 159, 191, 194, 194, 199, 203, 203, 203, 203, 215, 220, 269, 289], "ζ = 1/8*": [29, 37, 54, 75, 80, 82, 88, 105, 115, 130, 144, 160, 179, 186, 189, 195, 199, 200, 205, 208, 221, 234, 269, 285], "ζ = 1/4*": [56, 73, 96, 99, 102, 110, 114, 118, 127, 141, 152, 163, 178, 178, 184, 186, 191, 191, 211, 211, 225, 251, 271, 277], "ζ = 3/8*": [81, 106, 114, 118, 120, 128, 131, 134, 139, 150, 159, 168, 173, 174, 174, 178, 181, 203, 212, 219, 229, 258, 266, 272], "ζ = 1/2": [98, 104, 126, 130, 131, 133, 135, 141, 146, 156, 161, 163, 166, 170, 170, 172, 179, 212, 212, 229, 231, 256, 260, 272]}, "(ζ, ζ, 0)": {"ζ = 0": [0, 0, 0, 67, 67, 72, 72, 99, 100, 132, 141, 159, 191, 194, 194, 199, 203, 203, 203, 203, 215, 220, 269, 289], "ζ = 1/8*": [39, 39, 78, 82, 84, 98, 100, 112, 124, 129, 146, 160, 172, 179, 193, 199, 201, 204, 205, 207, 221, 237, 268, 276], "ζ = 1/4": [69, 69, 97, 104, 117, 131, 135, 137, 140, 146, 153, 165, 170, 180, 192, 198, 204, 208, 208, 210, 224, 230, 245, 254], "ζ = 3/8*": [86, 86, 102, 110, 117, 119, 131, 136, 147, 150, 158, 160, 184, 189, 201, 203, 207, 208, 211, 212, 214, 215, 226, 231], "ζ = 1/2": [88, 91, 91, 95, 114, 114, 121, 121, 145, 154, 154, 158, 179, 191, 206, 206, 208, 208, 212, 212, 215, 215, 217, 227]}, "(0, 0, ζ)": {"ζ = 0": [0, 0, 0, 67, 67, 72, 72, 99, 99, 132, 141, 164, 191, 191, 199, 199, 203, 203, 203, 203, 215, 219, 238, 313], "ζ = 1/8*": [10, 10, 21, 63, 63, 75, 75, 99, 99, 128, 140, 168, 191, 191, 199, 199, 203, 203, 203, 203, 211, 219, 241, 313], "ζ = 1/4*": [21, 21, 42, 56, 56, 78, 78, 99, 99, 116, 142, 174, 191, 191, 199, 199, 203, 203, 203, 203, 203, 218, 246, 312], "ζ = 3/8*": [31, 31, 48, 48, 63, 80, 80, 99, 99, 100, 147, 179, 191, 191, 196, 199, 199, 202, 202, 203, 203, 217, 251, 311], "ζ = 1/2": [39, 39, 41, 41, 80, 81, 81, 84, 98, 98, 149, 180, 191, 191, 194, 199, 199, 202, 202, 203, 203, 216, 252, 311]}}, "density_of_states": {"bin_width_cm-1": 20, "percent_of_modes": [0, 0, 1, 3, 7, 11, 14, 11, 7, 15, 15, 8, 4, 4, 1, 0]}, "mean_frequency_cm-1": 166, "mean_frequency_by_element_cm-1": {"Ca": 181, "Se": 135, "S": 198}, "debye_temperature_of_the_mean_frequency_K": 318, "widest_gap_cm-1": 0, "zero_point_energy_meV_per_atom": 30.9, "vibrational_free_energy_meV_per_atom": {"50 K": 31, "100 K": 27, "200 K": 9, "298 K": -20, "600 K": -151, "1000 K": -385}, "vibrational_entropy_J_per_K_mol_atoms": {"50 K": 2.5, "100 K": 10.2, "200 K": 23.6, "298 K": 32.7, "600 K": 49.6, "1000 K": 62.2}, "isochoric_heat_capacity_J_per_K_mol_atoms": {"50 K": 6.3, "100 K": 15.8, "200 K": 22.0, "298 K": 23.5, "600 K": 24.6, "1000 K": 24.8}, "isochoric_specific_heat_at_298_K_J_per_g_K": 0.439, "mean_on_site_force_constant_N_per_m": {"Ca": 83, "Se": 93, "S": 78}, "rms_displacement_along_one_axis_at_298_K_Å": {"Ca": 0.094, "Se": 0.087, "S": 0.092}, "rms_displacement_along_one_axis_at_0_K_Å": {"Ca": 0.051, "Se": 0.042, "S": 0.054}, "rms_displacement_by_axis_at_298_K_Å": {"Ca": {"c": 0.093, "perpendicular to c": 0.094}, "Se": {"c": 0.088, "perpendicular to c": 0.087}, "S": {"c": 0.088, "perpendicular to c": 0.094}}}, "structure": {"cell": {"a": 4.139, "c": 11.698}, "sites": [["Ca", "1a", 0, 0, 0], ["Ca", "1b", 0, 0, 0.5], ["Ca", "2h", 0.5, 0.5, 0.2556], ["Se", "1c", 0.5, 0.5, 0], ["Se", "2g", 0, 0, 0.2518], ["S", "1d", 0.5, 0.5, 0.5]], "relaxed_in": "r²SCAN+rVV10", "starting_structure": "a calculated one from the Open Quantum Materials Database"}, "ground_state": {"method": "r²SCAN+rVV10", "program": "dft", "energy_above_hull_meV_per_atom": 9, "magnetic_order": "none"}, "notes_on_the_results": {"notes": ["The zone's boundary is listed only where a wave doubles the cell. The softest mode there has 67% of its kinetic energy on Se and 33% on Ca, and moves the atoms mostly perpendicular to c.", "The spectrum has no gap wider than 6 cm⁻¹."]}, "run_times": {"this_property": ["r²SCAN+rVV10 single point, 13 runs (8 atoms, 128 k-points): 12 to 28 s each on 4 vCPUs (AMD EPYC), summing to 5.3 min.", "r²SCAN+rVV10 single point, 27 runs: from 13 s (16 atoms, 64 k-points) to 37 s (32 atoms, 32 k-points) on 16 vCPUs (AMD EPYC), summing to 8.8 min.", "r²SCAN DFPT permittivity and Born charges with their ground state (8 atoms, 100 k-points, further k-points of its own for the field's response): 15 s on 16 vCPUs (AMD EPYC).", "phonopy, phonon spectrum and thermal properties from given force constants (8 atoms): 1 s on 4 vCPUs (Intel Xeon).", "phonopy, phonon density of states from given force constants (8 atoms): 1 s on 4 vCPUs (Intel Xeon).", "phonopy, phonon dispersion from given force constants (8 atoms): 1 s on 4 vCPUs (Intel Xeon).", "Together these used 2.8 vCPU-hours."]}}